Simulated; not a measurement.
{"formula": "CsCuHgF6", "space_group": "Imma", "property": "band gap", "method": {"name": "HSE06, without phonons or spin–orbit coupling, but for the values that name the coupling", "program": "dft", "known_error": "In our tests on 44 magnetic insulators of 3d metals, HSE06 missed the measured gap, mostly an edge of absorption, by 0.7 eV on average, and was usually too wide."}, "notes": ["Excitations within a partly filled d shell can absorb light far below this gap.", "That is with the moments along c, and is only an estimate, since a magnet's band edges may be other states in the two methods.", "Coordinates of k are in the reciprocal axes of the conventional cell.", "The remaining notes are on the crystal's structure and ground state.", "r²SCAN can choose the wrong magnetic order, or give one to a crystal that really has none."], "structure": {"cell": {"a": 7.475, "b": 7.714, "c": 10.282}, "sites": [["Cs", "4e", 0, 0.25, 0.5997], ["Cu", "4c", 0.25, 0.25, 0.25], ["Hg", "4a", 0, 0, 0], ["F", "4e", 0, 0.25, 0.228], ["F", "4e", 0, 0.25, 0.8967], ["F", "16j", 0.2384, 0.0781, 0.3793]], "relaxed_in": "r²SCAN", "starting_structure": "a calculated one from the Alexandria database"}, "values": {"band_gap_eV": 2.73, "gap_type": "direct", "valence_top_at": "zone-boundary point k = (0.5, 0, 0.5)", "conduction_bottom_at": "zone-boundary point k = (0.5, 0, 0.5)", "least_direct_gap_eV": 2.73, "band_gap_with_spin_orbit_eV": 2.64}, "ground_state": {"method": "r²SCAN", "program": "dft", "energy_above_hull_meV_per_atom": 0, "band_gap_eV": 1.03, "band_gap_with_spin_orbit_eV": 0.94, "magnetic_order": "antiferromagnetic"}, "notes_on_the_results": {"notes": ["The conduction bands are as low at a point near k = (0.54, 0, 0.21), to within 0.01 eV.", "The gap with spin–orbit coupling is HSE06's, less the 0.09 eV that the coupling takes from the gap in r²SCAN on this structure."]}, "run_times": {"this_property": ["HSE06 single point with band energies (18 atoms, 3×3×3 k-mesh, bands at 7 k-points, spin-polarised): 55 s on 16 vCPUs (Intel Xeon)."]}}